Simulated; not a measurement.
{"formula": "GdScSi", "space_group": "I4/mmm", "property": "optical response and colour of a metal", "method": {"name": "r²SCAN", "program": "dft", "known_error": "In our tests on 21 metals, its reflectance near 633 nm missed the measured one by 4 percentage points in the median, but by 19 to 28 in copper, TiN and AuAl₂, and in an earlier test by 38 in VN."}, "notes": ["The spectrum is that of independent particles, without local fields or spin–orbit coupling. The free electrons' damping isn't calculated, but taken as 0.1 eV. The transitions between bands are smeared by 0.1 eV, and their lifetimes, which would smooth peaks and dips, are left out.", "A reflectance is a flat surface's at normal incidence, and the colour is that of its mirror reflection in daylight. They and ε are means over polarisations. The film is free-standing and has that mean ε, and the sunlight is AM1.5G. The sphere is far smaller than the wavelength, and a value for a range is a mean over photon energy.", "These are the figures of the magnetic order that is given, and can change much with that order. The plasma energy and colour can be far off if the moments are false. r²SCAN misplaces the f levels of Gd, so the transitions from or to them are unreliable.", "The lowest plasmon is taken as the first energy at which ε₁ rises through zero with an ε₂ under 2, or under 5 if that zero is sharp. The strongest peak of energy loss can lie far higher. Over 8 eV ε₁ often grazes zero, so the plasmon can be many eV wide, and another zero could have counted. Its energy hasn't been tested against measurement.", "The remaining notes are on the crystal's structure and ground state.", "r²SCAN can choose the wrong magnetic order in a metal."], "structure": {"cell": {"a": 4.225, "c": 15.597}, "sites": [["Gd", "4e", 0, 0, 0.1784], ["Sc", "4c", 0, 0.5, 0], ["Si", "4e", 0, 0, 0.3759]], "relaxed_in": "r²SCAN", "starting_structure": "a calculated one from the Materials Project"}, "values": {"unscreened_plasma_energy_of_free_electrons_eV": 2.29, "least_unscreened_plasma_energy_over_polarisations_eV": 1.55, "polarisation_of_plasmon_and_onset": "across c", "lowest_plasmon_eV": 14.37, "interband_onset_eV": null, "reflectance_percent": {"450 nm": 43, "550 nm": 49, "633 nm": 50, "650 nm": 50}, "permittivity_at_633_nm": {"ε1": 4.3, "ε2": 21}, "interband_ε2": {"0.5 eV": 18, "0.75 eV": 17, "1 eV": 16, "1.25 eV": 15, "1.5 eV": 18, "2 eV": 20, "3 eV": 12, "5 eV": 7.7}, "colour_CIELAB": {"L*": 75, "a*": 0, "b*": 5, "C*": 5}, "sunlight_absorbed_by_an_opaque_piece_percent": 53, "daylight_through_a_10_nm_film_percent": 28, "width_of_hyperbolic_range_eV": 0.0, "absorption_of_a_small_sphere_in_water_um2_per_um3": {"400 to 700 nm": 16, "700 to 1350 nm": 4.6}, "mean_interband_ε2_from_800_to_2500_nm": 17}, "ground_state": {"method": "r²SCAN", "program": "dft", "energy_above_hull_meV_per_atom": 0, "magnetic_order": "ferromagnetic"}, "notes_on_the_results": {"notes": ["The free electrons' plasma energy is 2.29 eV (2.6 across c and 1.6 along c). The plasmon is given for light polarised across c, where the crystal conducts best. That polarisation's ε₁ first rises through zero at 0.53 eV, but with an ε₂ of 19 that is too damped to count as a plasmon. The lowest zero that is sharp, or has little loss, is the plasmon at 14.37 eV.", "Up to 8 eV, the mean ε₂ of the transitions between bands has a local peak of 22 at 1.8 eV. For light polarised across c, the ε₂ of the transitions between bands is already over 1 at 0.3 eV, the lowest energy that is looked at, so no onset is given. A clear window, in which it stays under 1 just above the plasmon, is looked for only where the plasmon lies under 5 eV.", "At 633 nm, by axis, ε is 5.8 + 16i across c and 1.2 + 29i along c. Depending on the polarisation, it reflects 46% across c and 59% along c, a contrast of 13 points.", "The absorption of a small sphere of it in water has no strong, clear peak between 0.5 and 5 eV, but rises to 52 μm² per μm³ by 5 eV. The sphere's plasmon needs ε₁ near −3.5 and a small ε₂.", "From 1.99 eV to 3.50 eV, ε₁ is negative for one polarisation and positive for another, and that is the widest of several such stretches. But to count as hyperbolic it has to be larger in size than ε₂ in both, and no such range is 0.05 eV wide. Within that stretch it comes nearest at 2.17 eV, where ε is 4.8 + 15i across c and −6.8 + 21i along c."]}, "run_times": {"this_property": ["r²SCAN single point with independent-particle optics (6 atoms, 800 k-points, 74 empty bands, spin-polarised): 28 min on 4 vCPUs (Intel Xeon)."]}}